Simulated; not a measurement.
{"formula": "CaYNi2", "space_group": "Amm2", "property": "Bader charges", "method": {"name": "r²SCAN, with Bader's analysis of the density", "program": "our DFT code", "known_error": "In our tests on over 100 crystals, our DFT code's and VASP's mean charges of an element differed by 0.01 e in the median, and by about 0.3 e at most, in perchlorates, where our DFT code's match a calculation with all the electrons."}, "notes": ["Sites are numbered by element in the order of the structure's list, and are given only where an element's atoms differ by 0.05 e or more.", "A Bader charge is not an oxidation state: in a salt it's usually smaller, and in an alloy it also counts how the atoms share the space.", "Our own script averages the atoms' charges, and gives any maximum of the density on a bond between two like atoms of a non-metal or metalloid to those atoms.", "Electrons between the atoms, as in an electride, count as an atom's unless the density has a maximum there."], "values": {"mean_charges_e": {"Ca": 1.28, "Y": 1.48, "Ni": -1.38}, "charges_of_unlike_sites_e": {"Ni1": -1.41, "Ni2": -1.35}, "mean_basin_volumes_Å3": {"Ca": 14.5, "Y": 18.5, "Ni": 25.2}}, "structure": {"cell": {"a": 3.986, "b": 3.967, "c": 10.545}, "sites": [["Ca", "2a", 0, 0, 0], ["Y", "2b", 0.5, 0, 0.2812], ["Ni", "2a", 0, 0, 0.7097], ["Ni", "2b", 0.5, 0, 0.5918]], "relaxed_in": "r²SCAN", "starting_structure": "a calculated one from the Alexandria database"}, "ground_state": {"method": "r²SCAN", "program": "our DFT code", "energy_above_hull_meV_per_atom": 76, "magnetic_order": "none"}, "run_times": {"this_property": ["Our DFT code, r²SCAN single point with Bader charges (4 atoms, 2,646 k-points): 54 s on 4 vCPUs (AMD EPYC)."]}}